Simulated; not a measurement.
{"formula": "La3SnS2", "space_group": "Immm", "property": "optical response and colour of a metal", "method": {"name": "r²SCAN+rVV10", "program": "dft", "known_error": "In our tests on 21 metals, its reflectance near 633 nm missed the measured one by 4 percentage points in the median, but by 19 to 28 in copper, TiN and AuAl₂, and in an earlier test by 38 in VN."}, "notes": ["The spectrum is that of independent particles, without local fields or spin–orbit coupling. The free electrons' damping isn't calculated, but taken as 0.1 eV. The transitions between bands are smeared by 0.1 eV, and their lifetimes, which would smooth peaks and dips, are left out.", "A reflectance is a flat surface's at normal incidence, and the colour is that of its mirror reflection in daylight. They and ε are means over polarisations. The film is free-standing and has that mean ε, and the sunlight is AM1.5G. The sphere is far smaller than the wavelength, and a value for a range is a mean over photon energy.", "r²SCAN+rVV10 misplaces the f levels of La, so the transitions from or to them are unreliable.", "The lowest plasmon is taken as the first energy at which ε₁ rises through zero with an ε₂ under 2, or under 5 if that zero is sharp. The strongest peak of energy loss can lie far higher. Over 8 eV ε₁ often grazes zero, so the plasmon can be many eV wide, and another zero could have counted. Its energy hasn't been tested against measurement."], "values": {"unscreened_plasma_energy_of_free_electrons_eV": 3.19, "least_unscreened_plasma_energy_over_polarisations_eV": 2.81, "polarisation_of_plasmon_and_onset": "along b", "lowest_plasmon_eV": 11.87, "interband_onset_eV": null, "reflectance_percent": {"450 nm": 33, "550 nm": 34, "633 nm": 34, "650 nm": 34}, "permittivity_at_633_nm": {"ε1": 4.2, "ε2": 8.9}, "interband_ε2": {"0.5 eV": 9.4, "0.75 eV": 7.7, "1 eV": 12, "1.25 eV": 10, "1.5 eV": 9.3, "2 eV": 8.7, "3 eV": 6.6, "5 eV": 5.5}, "colour_CIELAB": {"L*": 65, "a*": -1, "b*": 1, "C*": 1}, "sunlight_absorbed_by_an_opaque_piece_percent": 61, "daylight_through_a_10_nm_film_percent": 45, "width_of_hyperbolic_range_eV": 0.0, "absorption_of_a_small_sphere_in_water_um2_per_um3": {"400 to 700 nm": 19, "700 to 1350 nm": 10}, "mean_interband_ε2_from_800_to_2500_nm": 9.7}, "structure": {"cell": {"a": 4.352, "b": 6.139, "c": 12.887}, "sites": [["La", "2a", 0, 0, 0], ["La", "4i", 0, 0, 0.3221], ["Sn", "2d", 0.5, 0, 0.5], ["S", "4j", 0.5, 0, 0.1635]], "relaxed_in": "r²SCAN+rVV10", "starting_structure": "a guess, made by putting other elements into a known structure and scaling its cell"}, "ground_state": {"method": "r²SCAN+rVV10", "program": "dft", "energy_above_hull_meV_per_atom": 46, "magnetic_order": "none"}, "notes_on_the_results": {"notes": ["The free electrons' plasma energy is 3.19 eV (3.3 along a, 3.4 along b and 2.8 along c). The plasmon is given for light polarised along b, where the crystal conducts best. That polarisation's ε₁ first rises through zero at 0.81 eV, but with an ε₂ of 9.9 that is too damped to count as a plasmon. The lowest zero that is sharp, or has little loss, is the plasmon at 11.87 eV.", "Up to 8 eV, the mean ε₂ of the transitions between bands has local peaks of 12 at 1.1 eV and 8.4 at 5.9 eV. For light polarised along b, the ε₂ of the transitions between bands is already over 1 at 0.3 eV, the lowest energy that is looked at, so no onset is given. A clear window, in which it stays under 1 just above the plasmon, is looked for only where the plasmon lies under 5 eV.", "At 633 nm, by axis, ε is 3.2 + 5.7i along a, 4.4 + 12i along b and 5.0 + 9.1i along c. Depending on the polarisation, it reflects 26% along a, 40% along b and 35% along c, a contrast of 14 points.", "The absorption of a small sphere of it in water has no strong, clear peak between 0.5 and 5 eV, but rises to 38 μm² per μm³ by 5 eV. The sphere's plasmon needs ε₁ near −3.5 and a small ε₂.", "From 6.94 eV to 7.51 eV, ε₁ is negative for one polarisation and positive for another, and that is the widest of several such stretches. But to count as hyperbolic it has to be larger in size than ε₂ in both, and no such range is 0.05 eV wide. Within that stretch it comes nearest at 7.20 eV, where ε is −0.30 + 6.6i along a, 0.75 + 5.5i along b and −0.71 + 5.9i along c."]}, "run_times": {"this_property": ["r²SCAN+rVV10 single point with independent-particle optics (6 atoms, 360 k-points, 180-point k-mesh for the optics, 115 bands, k·p interpolation between the k-points): 54 s on 4 vCPUs (AMD EPYC)."]}}